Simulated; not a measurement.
{"formula": "Tl2Pd2US4", "space_group": "C2/m", "property": "plasma frequency and Fermi velocity", "method": {"name": "r²SCAN", "program": "The DFT code and BoltzTraP2 26.3.1", "known_error": "In our tests on 28 metals, its plasma frequencies missed the measured ones by 13% in the median and were mostly too high, most of all in the magnets Fe and FeSn, at 1.7 and 2.6 times the measured."}, "notes": ["BoltzTraP2 interpolated the bands from 5776 irreducible k-points. The sums over the Fermi surface are at 300 K, without spin–orbit coupling, averaged over magnetic domains. The plasma frequency is Drude's, unscreened. All electrons are taken to have one mean free path λ, which isn't calculated. Correlations that make electrons heavier are left out.", "In reality an actinide's 5f bands are much changed by spin–orbit coupling and by correlation, which are left out, so these figures are only a rough guide wherever those bands reach the Fermi level.", "These are the figures of the magnetic order that is given, and can change much with that order.", "The remaining notes are on the crystal's structure and ground state.", "A partly filled 5f shell has several states in r²SCAN, and a calculation can end in one that is up to 0.1 eV per atom above the lowest, with another gap and another ranking of the magnetic orders. In our tests, r²SCAN's volumes for metals with moments on uranium ran from 4% too small to 7% too large.", "DFT can miss strong correlation in the 5f bands of uranium, so the real states at the Fermi level may be quite different.", "r²SCAN can give a metal moments that are too large, or that the real one lacks, and can choose the wrong order."], "caution": "Some of these results are doubtful; see the notes after them.", "structure": {"cell": {"a": 14.398, "b": 4.021, "c": 7.738, "beta": 110.17}, "sites": [["Tl", "4i", 0.1367, 0, 0.5843], ["Pd", "4i", 0.3057, 0, -0.0358], ["U", "2a", 0, 0, 0], ["S", "4i", 0.1916, 0, 0.1945], ["S", "4i", 0.4781, 0, 0.2132]], "relaxed_in": "r²SCAN", "starting_structure": "a calculated one from the Alexandria database"}, "values": {"plasma_frequency_eV": 1.08, "rms_fermi_velocity_1e5_m_per_s": 2.24, "resistivity_times_mean_free_path_1e-16_ohm_m2": 106, "lowest_plasma_frequency_eV": 0.49, "highest_plasma_frequency_eV": 1.67, "resistivity_times_mean_free_path_along_best_axis_1e-16_ohm_m2": 50.0, "resistivity_times_mean_free_path_along_worst_axis_1e-16_ohm_m2": 351}, "ground_state": {"method": "r²SCAN", "program": "dft", "energy_above_hull_meV_per_atom": 55, "magnetic_order": "antiferromagnetic"}, "notes_on_the_results": {"notes": ["The plasma frequency is 1.67 eV along b, 0.68 at 16° from c and 0.49 at 16° from the normal to the bc plane, with a root mean square of 1.08. On their own k-mesh, these sums have 0.21 states per eV and atom at the Fermi level.", "The resistivity times λ is 50.0 × 10⁻¹⁶ Ω m² along b, 182 at 15° from c and 351 at 15° from the normal to the bc plane, with a harmonic mean of 106.", "In this method it has few carriers, whose number rests on a slight overlap of the bands, so these figures are only rough.", "The remaining notes are on the crystal's structure and ground state.", "The ground state's moments on uranium are the spins alone, without the orbital moments that spin–orbit coupling brings. The real moments on uranium, and their order, may be quite different, and in many such metals they vanish.", "The ground state's bands, in r²SCAN, touch or overlap only slightly, and that functional can close a real gap."]}, "run_times": {"this_property": ["r²SCAN single point with band energies, 25 runs (18 atoms, 252 k-points, spin-polarised): from 1.8 min (bands at 106 k-points) to 5.5 min (bands at 481 k-points) on 16 vCPUs (Intel Xeon), summing to 79 min.", "BoltzTraP2, band interpolation and Boltzmann transport, 4 runs (18 atoms, 12 bands): from 3 s (106 irreducible k-points) to 18 s (2,026 irreducible k-points) on 4 vCPUs (AMD EPYC), summing to 28 s.", "BoltzTraP2, band interpolation and Boltzmann transport (18 atoms, 12 bands, 5,776 irreducible k-points): 66 s on 32 vCPUs (AMD EPYC).", "Together these used 22 vCPU-hours."]}}